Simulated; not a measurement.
{"formula": "Hf2GaGe", "space_group": "P2_1/m", "property": "optical response and colour of a metal", "method": {"name": "r²SCAN", "program": "dft", "known_error": "In our tests on 21 metals, its reflectance near 633 nm missed the measured one by 4 percentage points in the median, but by 19 to 28 in copper, TiN and AuAl₂, and in an earlier test by 38 in VN."}, "notes": ["The spectrum is that of independent particles, without local fields or spin–orbit coupling. The free electrons' damping isn't calculated, but taken as 0.1 eV. The transitions between bands are smeared by 0.1 eV, and their lifetimes, which would smooth peaks and dips, are left out.", "A reflectance is a flat surface's at normal incidence, and the colour is that of its mirror reflection in daylight. They and ε are means over polarisations. The film is free-standing and has that mean ε, and the sunlight is AM1.5G. The sphere is far smaller than the wavelength, and a value for a range is a mean over photon energy.", "The lowest plasmon is taken as the first energy at which ε₁ rises through zero with an ε₂ under 2, or under 5 if that zero is sharp. The strongest peak of energy loss can lie far higher. Over 8 eV ε₁ often grazes zero, so the plasmon can be many eV wide, and another zero could have counted. Its energy hasn't been tested against measurement."], "values": {"unscreened_plasma_energy_of_free_electrons_eV": 4.03, "least_unscreened_plasma_energy_over_polarisations_eV": 3.07, "polarisation_of_plasmon_and_onset": "in the direction in which the crystal conducts best", "lowest_plasmon_eV": 17.45, "interband_onset_eV": null, "reflectance_percent": {"450 nm": 47, "550 nm": 48, "633 nm": 48, "650 nm": 48}, "permittivity_at_633_nm": {"ε1": 7.5, "ε2": 19}, "interband_ε2": {"0.5 eV": 17, "0.75 eV": 19, "1 eV": 23, "1.25 eV": 20, "1.5 eV": 18, "2 eV": 19, "3 eV": 14, "5 eV": 11}, "colour_CIELAB": {"L*": 74, "a*": 1, "b*": 1, "C*": 1}, "sunlight_absorbed_by_an_opaque_piece_percent": 49, "daylight_through_a_10_nm_film_percent": 25, "width_of_hyperbolic_range_eV": 0.0, "absorption_of_a_small_sphere_in_water_um2_per_um3": {"400 to 700 nm": 13, "700 to 1350 nm": 6.0}, "mean_interband_ε2_from_800_to_2500_nm": 20}, "structure": {"cell": {"a": 5.361, "b": 3.798, "c": 7.617, "beta": 110.17}, "sites": [["Hf", "2e", 0.2099, 0.25, 0.427], ["Hf", "2e", 0.7164, 0.25, 0.93], ["Ga", "2e", 0.6179, 0.25, 0.2932], ["Ge", "2e", 0.1255, 0.25, 0.7931]], "relaxed_in": "r²SCAN", "starting_structure": "a calculated one from the Alexandria database"}, "ground_state": {"method": "r²SCAN", "program": "dft", "energy_above_hull_meV_per_atom": 0, "magnetic_order": "none"}, "notes_on_the_results": {"notes": ["The free electrons' plasma energy is 4.03 eV (5.3 along b, 3.4 at 3° from a and 3.1 nearly perpendicular to the ab plane). The plasmon is given for light polarised in the direction in which the crystal conducts best. That polarisation's ε₁ first rises through zero at 1.35 eV, but with an ε₂ of 12 that is too damped to count as a plasmon. The lowest zero that is sharp, or has little loss, is the plasmon at 17.45 eV.", "Up to 8 eV, the mean ε₂ of the transitions between bands has a local peak of 23 at 1.0 eV. For light polarised in the direction in which the crystal conducts best, the ε₂ of the transitions between bands is already over 1 at 0.3 eV, the lowest energy that is looked at, so no onset is given. A clear window, in which it stays under 1 just above the plasmon, is looked for only where the plasmon lies under 5 eV.", "At 633 nm, depending on the polarisation, the reflectance runs from 44 to 50%, a contrast of 6 points.", "The absorption of a small sphere of it in water has no strong, clear peak between 0.5 and 5 eV, but rises to 41 μm² per μm³ by 5 eV. The sphere's plasmon needs ε₁ near −3.5 and a small ε₂.", "From 4.56 eV to 5.43 eV, ε₁ is negative for one polarisation and positive for another, and that is the widest of several such stretches. But to count as hyperbolic it has to be larger in size than ε₂ in both, and no such range is 0.05 eV wide. Within that stretch it comes nearest at 5.24 eV, where ε is −0.72 + 9.7i at 44° from c and 2.6 + 11i at 23° from a."]}, "run_times": {"this_property": ["r²SCAN single point with independent-particle optics (8 atoms, 420 k-points, 210-point k-mesh for the optics, 143 bands, k·p interpolation between the k-points): 2.3 min on 4 vCPUs (AMD EPYC)."]}}